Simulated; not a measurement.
{"material": "ZrSeS on SnS₂", "family": "stacked monolayers of unlike semiconductors", "design": {"first": "SnS2", "second": "ZrSeS"}, "what": "The band offsets of one monolayer on another. The barrier for an electron is the second sheet's conduction edge less the first's, and for a hole the first's valence edge less the second's. Where a sheet's two faces are of different elements, the one named last faces the other sheet. A polar sheet's free structure may be given either way up. No sheet's stability was tested. Structures are Cartesian, in Å.", "method": "Each free sheet is relaxed in r²SCAN+rVV10 within its structure type, after a rough relaxation in PBEsol. Its band edges against the vacuum are HSE06's, with r²SCAN's shift by spin–orbit coupling. A slightly strained common cell, relaxed in r²SCAN+rVV10, adds the dipole that joining makes. It stands for a twisted or incommensurate stack, on which the spacing and binding depend. The sheets' mixing of states and screening of each other are left out, as are excitons, and an alloy is one ordered cell. All is in VASP, without spin polarisation.", "check_against_measurements": {"summary": "No barrier for electrons was scored against a measurement in this family. Five between dichalcogenides of Mo, W or Pt were missed by 0.07 eV on average (Baranowski 2017, Li 2021, Catanzaro 2023, Zhao 2024, Zhang 2025). The one that was found for another sheet, from MoS₂ into BN, is converted from two measurements for holes that disagree (Xing 2020, Huberich 2026), and the calculation is 1.3 eV under their mean. The barrier for holes failed its check, mostly through doubtful measurements that it missed by up to 2.8 eV, as from WSe₂ into SnS₂ (Zribi 2019). It was 0.4 to 0.5 eV too small into BN from three dichalcogenides (Ulstrup 2019, Sushko 2020, Magorrian 2022), and 0.4 too large from MoSe₂ into PbI₂ (Xiao 2020). From WS₂ into GaS it is 0.97 eV, against 0.58 for stoichiometric GaS and 0.92 for a sulphur-poor film (Lu 2021). The least change below is a guess from those misses. No binding energy was checked.", "properties": {"barrier for electrons": {"bar": "unchecked", "least_change_taken_as_resolved": "0.6 eV"}}, "failed": {"barrier for holes": "an error in a change of 1.12 eV, against a bar of 0.35 and 1.07 for predicting no change, mostly through three doubtful measurements among nine"}}, "caution": "Some of these results are doubtful; see the notes after them.", "first": {"name": "SnS2", "formula": "SnS2", "structure_type": "octahedra, like CdI₂", "edges_against_the_facing_vacuum_eV": {"r2SCAN": {"valence": -7.094, "conduction": -5.125}, "HSE06": {"valence": -7.396, "conduction": -4.936}, "HSE06_with_spin_orbit_shift": {"valence": -7.391, "conduction": -4.934}}, "edges_in_this_cell's_zone": ["0.28 Å⁻¹ from Γ", "M"], "gap_eV": 2.457, "least_direct_gap_eV": 2.74, "vacuum_rise_from_far_to_facing_side_eV": 0.0, "before_relaxing": {"symbols": ["S", "Sn", "S"], "cell": [[3.4892, 0.0, 0.0], [-1.7446, 3.021736, 0.0], [0.0, 0.0, 16.753491]], "positions": [[-0.0, 2.014491, 7.0], [0.0, 0.0, 8.376745], [1.7446, 1.007245, 9.753491]]}, "relaxed": {"symbols": ["S", "Sn", "S"], "cell": [[3.656027, 0.0, 0.0], [-1.828014, 3.166213, 0.0], [0.0, 0.0, 16.933342]], "positions": [[-0.0, 2.110808, 7.0], [-0.0, 0.0, 8.466671], [1.828014, 1.055404, 9.933342]]}}, "second": {"name": "ZrSeS", "formula": "ZrSeS", "structure_type": "octahedra, like CdI₂", "edges_against_the_facing_vacuum_eV": {"r2SCAN": {"valence": -6.17, "conduction": -5.092}, "HSE06": {"valence": -6.421, "conduction": -4.932}, "HSE06_with_spin_orbit_shift": {"valence": -6.305, "conduction": -4.929}}, "edges_in_this_cell's_zone": ["Γ", "M"], "gap_eV": 1.376, "least_direct_gap_eV": 1.981, "vacuum_rise_from_far_to_facing_side_eV": -0.084, "before_relaxing": {"symbols": ["S", "Zr", "Se"], "cell": [[3.6751, 0.0, 0.0], [-1.83755, 3.18273, 0.0], [0.0, 0.0, 17.151943]], "positions": [[-0.0, 2.12182, 7.0], [0.0, 0.0, 8.450097], [1.83755, 1.06091, 10.151943]]}, "relaxed": {"symbols": ["S", "Zr", "Se"], "cell": [[3.73564, 0.0, 0.0], [-1.86782, 3.235159, 0.0], [0.0, 0.0, 17.006284]], "positions": [[-0.0, 2.156773, 7.0], [-0.0, 0.0, 8.38677], [1.86782, 1.078386, 10.006284]]}}, "alignment": "type II, with electrons in SnS₂ and holes in ZrSeS, 1.33 eV apart", "barriers_from_first_into_second_eV": {"electron": 0.05, "hole": -1.13}, "stack": {"principal_strains": [[0.0109, 0.0109], [-0.0106, -0.0106]], "spacing_A": 3.321, "rigid_binding_meV_per_A2": 12.89, "rise_of_second_sheet_by_the_dipole_eV": 0.045, "before_relaxing": {"symbols": ["S", "Sn", "S", "S", "Sn", "S", "S", "Sn", "S", "S", "Sn", "S", "S", "Sn", "S", "S", "Sn", "S", "S", "Sn", "S", "S", "Zr", "Se", "S", "Zr", "Se", "S", "Zr", "Se", "S", "Zr", "Se", "S", "Zr", "Se", "S", "Zr", "Se", "S", "Zr", "Se"], "cell": [[9.778823, 0.0, 0.0], [4.889412, 8.46871, 0.0], [0.0, 0.0, 23.341626]], "positions": [[9.778824, 5.645808, 7.0], [11.175799, 7.258895, 8.466671], [9.080336, 7.662167, 9.933342], [9.080336, 2.01636, 7.0], [10.477311, 3.629447, 8.466671], [8.381849, 4.03272, 9.933342], [6.286387, 4.435992, 7.0], [7.683362, 6.049079, 8.466671], [5.587899, 6.452351, 9.933342], [5.587899, 0.806545, 7.0], [6.984874, 2.419632, 8.466671], [4.889412, 2.822904, 9.933342], [2.79395, 3.226176, 7.0], [4.190925, 4.839263, 8.466671], [11.874286, 5.242536, 9.933342], [6.984875, 8.065439, 7.0], [3.492437, 1.209816, 8.466671], [1.396975, 1.613088, 9.933342], [13.271261, 6.855623, 7.0], [0.0, 0.0, 8.466671], [7.683361, 0.403273, 9.933342], [10.088824, 5.815807, 13.335342], [12.184286, 6.219079, 14.722112], [10.787312, 7.832167, 16.341626], [7.294874, 3.396175, 13.335342], [9.390336, 3.799447, 14.722112], [7.993362, 5.412535, 16.341626], [4.500924, 0.976544, 13.335342], [6.596387, 1.379816, 14.722112], [5.199412, 2.992904, 16.341626], [6.596387, 7.025623, 13.335342], [8.691849, 7.428895, 14.722112], [2.405463, 0.573272, 16.341626], [3.802437, 4.605991, 13.335342], [5.8979, 5.009263, 14.722112], [4.500925, 6.622351, 16.341626], [10.787311, 2.18636, 13.335342], [3.10395, 2.589632, 14.722112], [11.485799, 4.202719, 16.341626], [12.882773, 8.235438, 13.335342], [0.31, 0.17, 14.722112], [8.691849, 1.783088, 16.341626]]}, "relaxed": {"symbols": ["S", "Sn", "S", "S", "Sn", "S", "S", "Sn", "S", "S", "Sn", "S", "S", "Sn", "S", "S", "Sn", "S", "S", "Sn", "S", "S", "Zr", "Se", "S", "Zr", "Se", "S", "Zr", "Se", "S", "Zr", "Se", "S", "Zr", "Se", "S", "Zr", "Se", "S", "Zr", "Se"], "cell": [[9.778823, 0.0, 0.0], [4.889412, 8.46871, 0.0], [0.0, 0.0, 23.269824]], "positions": [[9.779207, 5.646367, 7.0015], [11.174993, 7.258018, 8.453824], [9.079282, 7.660425, 9.911172], [9.082208, 2.016704, 7.000255], [10.476811, 3.63063, 8.453712], [8.386905, 4.034793, 9.907845], [6.287849, 4.43456, 7.001147], [7.684118, 6.049523, 8.454216], [5.582646, 6.450131, 9.907223], [5.585473, 0.806152, 7.000469], [6.984521, 2.419772, 8.45404], [4.890323, 2.823894, 9.914801], [2.794605, 3.227528, 7.001205], [4.190508, 4.839266, 8.455991], [11.874178, 5.242515, 9.911377], [6.984358, 8.062822, 7.0], [3.493261, 1.208875, 8.454599], [1.399804, 1.607932, 9.901353], [13.269801, 6.857316, 7.000467], [0.000434, -0.000523, 8.452], [7.681327, 0.408344, 9.901282], [10.087605, 5.815797, 13.22385], [12.184472, 6.219968, 14.633432], [10.786944, 7.83193, 16.269177], [7.29146, 3.393649, 13.227442], [9.390571, 3.799804, 14.633871], [7.993015, 5.411903, 16.268741], [4.501224, 0.97738, 13.22486], [6.596044, 1.381406, 14.633842], [5.198786, 2.992882, 16.269824], [6.600129, 7.027708, 13.230039], [8.691687, 7.428552, 14.634822], [2.405969, 0.573771, 16.269071], [3.803998, 4.605629, 13.221847], [5.896844, 5.00843, 14.633513], [4.50155, 6.621775, 16.269724], [10.785028, 2.189495, 13.236206], [3.103869, 2.59023, 14.633281], [11.486271, 4.203871, 16.269749], [12.885319, 8.231612, 13.236148], [0.310081, 0.170019, 14.634174], [8.691241, 1.783366, 16.269747]]}}, "notes_on_the_results": {"warnings": ["One barrier is too near zero for this method to settle the type of alignment."]}, "run_times": ["r²SCAN+rVV10 relaxation of a free sheet in VASP, on 9×9 k-points, 2 runs (3 atoms): 256 to 398 s each on 16 vCPUs (AMD EPYC).", "r²SCAN and HSE06 bands of a free sheet in VASP, on 18×18 k-points (3 atoms): 174 s on 16 vCPUs (Intel Xeon).", "r²SCAN bands of a free sheet with spin–orbit coupling in VASP, on 36×36 k-points (3 atoms): 240 s on 16 vCPUs (Intel Xeon).", "r²SCAN and HSE06 bands of a free sheet in VASP, on 12×12 k-points (3 atoms): 125 s on 16 vCPUs (Intel Xeon).", "r²SCAN bands of a free sheet with spin–orbit coupling in VASP, on 24×24 k-points (3 atoms): 272 s on 16 vCPUs (AMD EPYC).", "r²SCAN+rVV10 search for the stack's spacing in VASP, on 3×3 k-points (42 atoms): 4,116 s on 16 vCPUs (AMD EPYC).", "r²SCAN+rVV10 relaxation of the stack in VASP, on 3×3 k-points (42 atoms): 1,510 s on 16 vCPUs (AMD EPYC).", "r²SCAN+rVV10 energy and dipole of the stack in VASP, on 3×3 k-points (42 atoms): 1,613 s on 16 vCPUs (AMD EPYC).", "r²SCAN+rVV10 energy and dipole of the stack's lower sheet in VASP, on 3×3 k-points (21 atoms): 362 s on 16 vCPUs (AMD EPYC).", "r²SCAN+rVV10 energy and dipole of the stack's upper sheet in VASP, on 3×3 k-points (21 atoms): 523 s on 16 vCPUs (AMD EPYC)."]}